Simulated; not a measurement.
{"formula": "ScAl3N4", "space_group": "Cm", "property": "point defect", "of": {"defect": "C on N's site", "site": ["N", "2a", 0.3007, 0, 0.2941]}, "method": {"name": "HSE06 supercell at one k-point, with the atoms held where r²SCAN left them after a search in PBEsol, and corrected for its size", "program": "VASP 6.6.1, with our DFT code for the band gap and the permittivities, and pydefect 0.10.1 for the correction", "known_error": "Only two deep acceptors' levels were checked, which were 0.06 and 0.13 eV deeper than measured."}, "notes": ["Only the nearest neighbours are listed, so longer bonds may be left out.", "The remaining notes are on the crystal's structure and ground state.", "The gap in r²SCAN is typically 20 to 30% too narrow, by our tests."], "caution": "Some of these results are doubtful; see the notes after them.", "structure": {"cell": {"a": 11.564, "b": 3.205, "c": 5.596, "beta": 118.94}, "sites": [["Sc", "2a", 0, 0, 0], ["Al", "2a", 0.2402, 0, 0.8994], ["Al", "2a", 0.4946, 0, 0.4882], ["Al", "2a", 0.7479, 0, 0.4151], ["N", "2a", 0.052, 0, 0.6956], ["N", "2a", 0.3007, 0, 0.2941], ["N", "2a", 0.5628, 0, 0.2479], ["N", "2a", 0.7946, 0, 0.7943]], "relaxed_in": "r²SCAN", "starting_structure": "an ordered model of a disordered alloy, made by putting other elements into a structure from the Materials Project or the Crystallography Open Database and relaxing it with the learned potential PET-OMat"}, "values": {"host_band_gap_eV": 5.03, "stable_charges": [3, 1, 0, -1], "transition_levels": [{"charges": "+3/+1", "above_valence_band_eV": 0.88, "below_conduction_band_eV": 4.15}, {"charges": "+1/0", "above_valence_band_eV": 0.98, "below_conduction_band_eV": 4.05}, {"charges": "0/-1", "above_valence_band_eV": 1.61, "below_conduction_band_eV": 3.41}]}, "ground_state": {"method": "r²SCAN", "program": "our DFT code", "energy_above_hull_meV_per_atom": 157, "magnetic_order": "none"}, "notes_on_the_results": {"notes": ["Charges from +3 to −1 were calculated, in a supercell of 72 atoms whose images lie 9.6 Å apart. There, at one mean-value k-point, away from Γ, VASP relaxed 17 defect structures with PBEsol, and then, with r²SCAN, the best at each charge that the defect held. A relaxation stops, often at its first step in the second functional, once it is predicted to gain under 4 meV more in the first or 8 meV in the second, and that gain is counted. One that runs out of steps may have up to 50 meV left. The size correction (after Kumagai and Oba) uses a static permittivity of 9.0 to 10.9 by axis. Of three sites it is on the one that is lowest at a charge of −1, by 0.52 and 0.93 eV in PBEsol. Its other charges were started only there, and on another site its levels may differ. Of the four sites that N has, only three were calculated.", "VASP then ran HSE06 on five of the defect's structures and on the perfect cell, with the atoms held. Those are the states that were stable in r²SCAN or might become so, and the hybrid hasn't tested any other charge. The valence-band top is the perfect cell's highest level, moved by r²SCAN's step from its k-point to the true top, and the gap of 5.0 eV is HSE06's by our DFT code.", "As the Fermi level rises through the gap, the defect's charge goes from +3 to +1, then 0, then −1. (+3/+1) lies 0.88 eV above the valence-band top and 4.15 eV below the conduction-band bottom. It takes more than one electron at once (negative U), and there the charge +2 lies 0.72 eV higher. (+1/0) lies 0.98 eV above the valence-band top and 4.05 eV below the conduction-band bottom. (0/−1) lies 1.61 eV above the valence-band top and 3.41 eV below the conduction-band bottom.", "Counting from the valence-band top, the study from r²SCAN's energies, in the same gap, has (+3/+1) at 0.76 eV; (+1/0) at 0.99 eV; (0/−1) at 1.79 eV.", "At a charge of −1, it has 4 Al at 1.96 to 1.99 Å and 1 Sc at 2.81 Å, where N had 4 Al at 1.96 Å. At a charge of 0, with one unpaired electron and 51% of the atoms' spin on one C, it has 4 Al at 2.00 to 2.10 Å and 1 Sc at 2.89 Å, where N had 4 Al at 1.96 Å and 1 Sc at 3.04 Å. At a charge of +1, it has 3 Al at 1.97 to 2.00 Å and 1 Sc at 2.87 Å, where N had 4 Al at 1.96 Å and 1 Sc at 3.04 Å, and lies 0.3 Å off the site, and one Al atom has moved 0.7 Å away from the defect's site. At a charge of +3, it has 2 N at 1.54 Å and 2 Al at 2.09 Å, where N had 4 Al at 1.96 Å, and lies 1.6 Å off the site, and one Al atom has moved 0.8 Å away from the defect's site.", "HSE06 often makes so wide a gap too narrow, by a few tenths of an eV or, in the widest, by over 2 eV, so levels may lie further from one edge or both than is given, and one just inside the true gap may be missed."]}, "run_times": {"this_property": ["Our DFT code, r²SCAN single point (8 atoms, 96 k-points): 5 s on 4 vCPUs (AMD EPYC).", "Our DFT code, HSE06 single point with band energies (8 atoms, 72 k-points, bands at 6 k-points): 33 s on 16 vCPUs (AMD EPYC).", "Our DFT code, r²SCAN single point with band energies (8 atoms, 225 k-points, bands at 4 k-points): 9 s on 4 vCPUs (AMD EPYC).", "Our DFT code, r²SCAN DFPT Γ-point phonons, permittivity and Born charges with their ground state (8 atoms, 96 k-points, further k-points of its own for the field's response): 12 s on 16 vCPUs (AMD EPYC).", "pydefect, finite-size charge corrections, 22 runs: 2 to 4 s each on 4 vCPUs, summing to 57 s.", "Its runs, timed or not, include those on the perfect crystal, and the semilocal search for the defect's structures."]}}